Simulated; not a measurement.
{"material": "amorphous Hf₇₇Ti₁₂Si₁₁ oxide", "nominal_atomic_percent": {"Hf": 25.67, "O": 66.67, "Si": 3.67, "Ti": 4.0}, "how_its_cells_were_made": "The learned potential PET-MAD-S 1.6 cooled 6 melts of about 100 atoms (starting temperature 4100 to 4500 K) at 91 to 98 K/ps, with its pressure corrected to DFT's, to 45% of their starting temperature, and then to 300 K in a few ps. VASP, in r²SCAN+rVV10 without spin, then relaxed each glass's atoms and volume at 0 K. Springs kept the hot anions from pairing. So fast a quench leaves more disorder than a real glass has, and the composition may really crystallise or unmix.", "cell": "Number 3 of 6. One cell's values scatter about the glass's.", "atoms_in_the_cell": {"Hf": 26, "O": 66, "Si": 3, "Ti": 4}, "structure": {"method": "A learned potential's quench, last relaxed in r²SCAN+rVV10 by our DFT code.", "cubic_cell_side_angstrom": 10.652, "positions_angstrom": {"Hf": [[0.41, 8.56, 1.43], [8.93, 6.53, 10.58], [8.72, 1.51, 4.14], [5.36, 4.81, 0.92], [3.07, 9.53, 6.0], [5.55, 6.65, 8.55], [2.62, 3.74, 3.47], [5.67, 10.43, 3.62], [0.16, 8.95, 5.02], [2.25, 6.93, 3.61], [1.47, 0.86, 3.4], [2.27, 6.9, 10.12], [4.28, 1.33, 1.08], [9.48, 3.47, 9.6], [5.95, 2.88, 8.99], [0.4, 1.66, 6.8], [10.0, 4.21, 2.73], [3.93, 10.08, 9.16], [0.54, 0.81, 10.46], [7.6, 1.48, 1.03], [0.4, 9.1, 8.22], [5.45, 4.77, 4.92], [2.67, 3.17, 9.45], [3.76, 2.02, 6.44], [10.61, 5.93, 7.35], [7.44, 9.05, 8.86]], "O": [[4.09, 7.76, 3.26], [3.53, 6.75, 8.41], [1.83, 1.87, 5.21], [10.3, 3.46, 7.53], [9.61, 3.25, 4.7], [7.44, 10.35, 7.37], [0.95, 10.2, 6.43], [1.99, 9.69, 4.15], [9.3, 8.45, 9.15], [4.49, 8.07, 6.07], [0.79, 9.45, 10.24], [2.49, 9.16, 8.04], [6.58, 9.14, 4.85], [4.17, 3.25, 8.04], [3.07, 1.79, 2.6], [9.25, 1.58, 10.54], [2.35, 4.98, 10.06], [4.19, 3.17, 4.82], [4.98, 5.57, 6.76], [0.56, 0.03, 1.75], [7.23, 7.17, 9.65], [6.05, 4.89, 2.94], [9.52, 5.46, 9.0], [2.26, 7.58, 1.63], [8.98, 8.26, 1.4], [1.12, 5.21, 3.3], [4.49, 10.06, 1.87], [1.78, 5.18, 6.86], [10.19, 7.93, 6.59], [9.54, 4.54, 0.74], [0.26, 6.91, 0.35], [4.59, 6.63, 0.45], [3.33, 8.78, 10.56], [5.39, 8.79, 8.95], [6.93, 3.11, 0.21], [9.02, 5.48, 6.24], [5.96, 1.86, 7.11], [4.32, 3.14, 0.08], [0.73, 2.81, 9.98], [6.49, 8.31, 2.16], [0.78, 2.73, 2.79], [1.98, 7.64, 5.58], [0.3, 7.87, 3.37], [4.22, 0.22, 4.84], [3.37, 5.55, 4.69], [7.26, 5.89, 1.09], [3.96, 0.24, 7.28], [7.44, 10.03, 0.17], [8.74, 1.61, 6.33], [0.98, 7.15, 8.59], [7.85, 3.31, 8.29], [5.74, 4.88, 9.45], [8.83, 5.8, 3.26], [7.0, 3.74, 5.51], [5.9, 1.48, 2.27], [5.37, 0.94, 9.89], [3.65, 4.55, 2.11], [10.2, 0.2, 4.33], [7.91, 10.5, 2.6], [2.06, 2.17, 7.69], [6.91, 0.98, 4.87], [2.68, 1.03, 10.3], [10.64, 0.54, 8.48], [8.63, 2.51, 2.43], [6.84, 7.63, 7.14], [6.39, 6.64, 4.7]], "Si": [[6.11, 7.89, 5.71], [7.69, 9.23, 1.57], [7.19, 1.01, 6.51]], "Ti": [[7.22, 6.37, 2.85], [3.18, 6.28, 6.6], [8.59, 3.79, 6.38], [4.24, 8.19, 1.51]]}}, "density": {"method": "The volume that VASP's r²SCAN+rVV10 gave after the learned potential's quench.", "known_error": "It was 4% from the measured density (root mean square) in 45 oxide glasses and dense films.", "g_per_cm3": 8.21}, "thermal_conductivity": {"method": "Calculated by the harmonic theory of Allen and Feldman, in r²SCAN+rVV10 without spin, by our plane-wave PAW DFT code. That relaxed the cell's atoms again at its volume, to 0.003 eV/Å, and found its force constants by perturbation theory, at 500 eV and Γ. They were interpolated to 4×4×4 wavevectors, with the long-ranged forces of the Born charges. A mode's diffusivity sums its couplings to the others by the heat flux, and we gave that sum's delta function a Gaussian's standard deviation of 1.2 meV, which is four spacings of the lower half of the modes. The modes have Bose–Einstein statistics, and the structure is frozen at every temperature. Anharmonicity, the long free paths of sound waves, any electrons' heat and a film's interfaces are left out.", "known_error": "It usually reads low, and it failed its check on films. For about 55 bulk oxide glasses at room temperature, it gave a median 0.8 of the measured value, and 0.65 to 1.1 for eight in ten. About a quarter of those were measured as diffusivities, which we multiplied by our own heat capacities. For 19 oxide and nitride films the median was 0.8 too, but that range was 0.5 to 1.6, and it predicted the changes between one laboratory's films no better than assuming none. In–Zn and In–Ga–Zn oxides read 0.45 to 0.75, and no oxide of Hf or Zr could be checked. Other temperatures are nearly unchecked, and the cold values can be much lower still, as Si₃N₄'s was at 100 K.", "at_300_k_w_per_m_k": 0.803, "along_x_y_and_z_at_300_k_w_per_m_k": [0.776, 0.786, 0.846], "by_temperature_w_per_m_k": {"100 K": 0.388, "150 K": 0.54, "200 K": 0.655, "250 K": 0.741, "300 K": 0.803, "400 K": 0.882, "500 K": 0.926, "600 K": 0.953}}, "dielectric_response": {"method": "Perturbation theory in r²SCAN+rVV10 by our DFT code, on a shifted 2×2×2 mesh, with the ions' part from the harmonic modes at Γ. One soft mode can dominate that part in a cell.", "known_error": "These weren't themselves checked against measurements. In 356 oxide cells both constants were a median 2% above those of a method in VASP, whose static constant erred by about 25% against measured oxides. That one was 1.6 to 1.8 times too high for five of nine films with much La or Zr, and only 0.4 to 0.6 of the four highest measured constants, those of Nb₂O₅, SrTa₂O₆, LaLuO₃ and a bismuth borate.", "electronic_dielectric_constant": 4.31, "static_dielectric_constant": 19.2, "mean_born_charges_e": {"Hf": 5.09, "O": -2.45, "Si": 3.62, "Ti": 4.56}}, "run_times": ["r²SCAN+rVV10 relaxation, perturbation theory with a field and Allen–Feldman sums in our DFT code (99 atoms): 809 s on 16 vCPUs (AMD EPYC)."]}